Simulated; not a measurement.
{"formula": "NH4PdCl3", "space_group": "P-4m2", "property": "magnetic ground state among collinear orders", "method": {"name": "r²SCAN", "program": "dft", "known_error": "On insulators without a U in our tests, it told rightly whether a magnet has a net moment or is an antiferromagnet in 124 of 135, missed measured ordered moments by 0.4 μB on average, and gave an order to 9 of 22 that really have none. Its competing phases and elements may have used any of our builds. Put on one zero, their energies agreed within 0.13 meV per atom in nine of ten, but about one magnetic run in fifty ended in another state."}, "notes": ["The moments are spins alone, and a site's is that within a sphere whose radius is about 0.4 of its atom's shortest bond."], "caution": "Some of these results are doubtful; see the notes after them.", "values": {"magnetic_order": "antiferromagnetic", "kind_of_order_is_decided_in_this_method": true, "net_moment_μB_per_formula_unit": 0.0, "site_moments_μB": {"Pd": [0.72, -0.72]}, "list_of_orders": [{"order": "the ground state's order (spins opposed in all of the Pd–Pd pairs at 4.91 Å and all at 4.95 Å)", "energy_meV_per_magnetic_atom": -59}, {"order": "no moments", "energy_meV_per_magnetic_atom": 0}]}, "structure": {"cell": {"a": 4.969, "c": 4.924}, "sites": [["N", "1a", 0, 0, 0], ["H", "4j", 0.1682, 0, 0.1209], ["Pd", "1c", 0.5, 0.5, 0.5], ["Cl", "1b", 0.5, 0.5, 0], ["Cl", "2g", 0, 0.5, 0.5135]], "relaxed_in": "r²SCAN", "starting_structure": "a calculated one from the Alexandria database"}, "ground_state": {"method": "r²SCAN", "program": "dft", "energy_above_hull_meV_per_atom": 12}, "notes_on_the_results": {"notes": ["By their coarse meshes of k-points, the list's energies can be several meV off.", "Spins are opposed in all of the Pd–Pd pairs at 4.92 Å and in all at 4.97 Å. The spins form alternating (111) layers, 2.9 Å apart. The pairs that Cl bridges at over 140° are Pd–Cl–Pd at 4.92 Å (180°) and 4.97 Å (177°), all opposed.", "This is the lowest state found from nine collinear starts. The list's distances and energies, per Pd, are from rougher runs with fewer k-points, on the structure relaxed from parallel spins. With the two compared states relaxed and with the full k-points, this state lies 45 meV per Pd below the state without moments.", "Without a U, the gap in r²SCAN of a compound with moments on an open d shell can be several times too narrow."]}}